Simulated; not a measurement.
{"material": "amorphous CaMgSi₂O₆", "defect": "Cr in place of Mg", "method": "These results are calculated by density functional theory, in the hybrid HSE06 unless a key names another functional. The film is modelled by 6 periodic cells, with no surface, which were chosen from 8 for a low energy, a wide gap and few dangling bonds. First the learned potential PET-MAD-S 1.6 quenched them from the melt at about 70 K/ps, with springs to keep hot anions from pairing. r²SCAN then aged each by keeping whichever of over 100 local disturbances lowered it, and r²SCAN+rVV10 relaxed it to zero stress. Plain r²SCAN then relaxed its atoms once more. Each site is a random Mg atom of a cell. The film only relaxes about the defect, and isn't melted or annealed with it, so an impurity that was there during growth may be bonded otherwise. Our plane-wave PAW DFT code relaxed each charge at fixed volume and spin, first in r²SCAN (500 eV) from distorted starts and from the neighbouring charges' structures, and then in HSE06 (450 eV) from the best of those, at the k-point (¼, ¼, ¼), with Γ too for the band edges. Spin–orbit coupling and zero-point motion are left out. Charged cells have Kumagai and Oba's correction, and vertical levels that of Gake et al., both in our own code, with the film's dielectric constants from perturbation theory in r²SCAN, at Γ in one to three of its cells.", "known_error": "In our tests, mostly on vacancies, H and main-group guests in oxides and nitrides, a site's thermodynamic level in HSE06 moved by 0.05 eV in VASP at the same structures (root mean square), by 0.2 in a cell four times as large, and by 0.2 with 60% more starts, which moved a mean of six sites by 0.1. Most hardly moved, and a few by 1 eV or more. Those starts moved HSE06's vertical levels by 0.4 eV, and formation energies in both HSE06 and r²SCAN by 0.2, apart from two sites in Si₃N₄. Where we compared them, HSE06's gaps of such cells lay from about 1.5 eV under measured ones (SiO₂ and AlN) to about 1 over (Nb₂O₅), so whether a level near an edge is in a real film's gap isn't settled.", "check_against_measurements": "In HSE06, eleven vertical levels in amorphous oxides were 0.9 eV from measured absorption, photoemission and detrapping energies (root mean square), which misses our bar of 0.6, though an absorption also has the attraction that these leave out. The error in a change was 1.2 eV, against 2.1 for predicting none. HSE06's thermodynamic levels in two silicate glasses failed against redox potentials in melts: under 80% of pairs were in order, and changes were worse than predicting none. A melt compensates each charge and these cells don't, and the errors follow the defect's charge, by about 1 eV for each unit.", "warnings": ["Some of these results are doubtful; see the notes after them."], "definitions": "A level is the Fermi level at which two relaxed charges are equal in energy, whatever barrier lies between them. A vertical level keeps the atoms of its first charge, and has no attraction between electron and hole. Each method's edges are its own highest filled and lowest empty levels of the same cell with nothing added. They can be tail states, and they and the film's own traps can lie on the miscoordinated atoms that a fast quench leaves. U is the level at which a charge gains an electron less that at which it loses one. It is given only at sites where every carrier is on or beside the defect, and the spin on the Cr changes in both steps with no bond between anions made or broken, so its mean needn't be the difference of the mean levels. A carrier counts as spread if under about half of it lies in a sphere of 15 atoms' volume. So small a cell can't hold a shallow, hydrogen-like state. A state with no unpaired electron is spin-restricted. Each method has its own state of each charge, which is the lowest that it found, except that one with a spread carrier has to be 0.7 eV lower to count, and one with a carrier trapped elsewhere 0.5 eV. Charges that weren't tried can be lower, as the film itself can trap further carriers. A bond is any contact within 0.45 Å of the covalent radii's sum that no third atom bridges at over 80°. Formation energies have the Fermi level at the method's own valence edge, and exchange atoms with bcc Cr and hcp Mg. They leave out what the glass itself gained, where undoing the defect shows a gain. If the Cr held all the change, its formal valence would be the charge plus 2. An atom's spin or share is that in its Voronoi cell.", "charges_tried": ["+3", "+2", "+1", "0", "−1"], "charges_left_out_as_too_large_for_the_cell": ["+4"], "site": "4 of 6", "place_angstrom": [9.92, 8.51, 2.74], "bonds_of_the_Mg_that_was_there_in_r2scan": "O at 1.95, O at 1.96, O at 2.02, O at 2.03, O at 2.11 Å", "the_host_cells_atoms_by_number_of_bonds_in_r2scan": {"Ca": {"4": 1, "5": 4, "6": 5, "7": 1}, "Mg": {"4": 4, "5": 7}, "O": {"2": 11, "3": 42, "4": 13}, "Si": {"4": 22}}, "structure_before_relaxing_made_from_the_r2scan_host": {"lattice_angstrom": [[11.343, 0.057, 0.0], [0.058, 11.395, -0.251], [0.002, -0.251, 11.017]], "positions_angstrom": {"Ca1": [9.74, 6.08, 0.68], "Ca2": [1.44, 9.0, 1.91], "Ca3": [11.19, 1.5, 0.93], "Ca4": [4.5, 10.81, 10.81], "Ca5": [0.21, 0.05, 8.86], "Ca6": [8.15, 11.49, 0.77], "Ca7": [9.05, 7.03, 7.7], "Ca8": [1.34, 5.03, 6.25], "Ca9": [0.21, 9.25, 5.75], "Ca10": [2.11, 8.41, 9.28], "Ca11": [7.04, 3.96, 7.82], "Mg12": [3.74, 5.8, 9.01], "Mg13": [7.91, 10.16, 3.95], "Mg14": [3.26, 5.92, 3.61], "Mg15": [4.81, 8.85, 3.71], "Mg16": [9.3, 4.92, 5.45], "Mg17": [0.44, 1.42, 6.07], "Mg18": [5.78, 10.56, 5.86], "Mg19": [6.53, 6.47, 10.33], "Mg20": [8.89, 1.42, 6.71], "Mg21": [1.49, 4.46, 1.99], "O22": [7.47, 6.78, 0.96], "O23": [4.05, 0.11, 7.02], "O24": [3.57, 7.67, 4.69], "O25": [5.44, 8.32, 1.81], "O26": [10.06, 6.49, 2.91], "O27": [6.92, 4.57, 10.05], "O28": [2.56, 3.84, 10.06], "O29": [3.42, 5.03, 5.41], "O30": [4.75, 4.61, 7.83], "O31": [10.92, 6.21, 5.46], "O32": [5.63, 3.71, 1.12], "O33": [6.56, 8.8, 4.92], "O34": [6.45, 6.7, 3.52], "O35": [0.39, 4.38, 8.64], "O36": [10.54, 2.35, 7.45], "O37": [7.89, 1.87, 8.32], "O38": [1.27, 5.61, 3.55], "O39": [9.58, 3.29, 9.74], "O40": [10.47, 1.43, 4.28], "O41": [5.53, 6.78, 6.14], "O42": [3.65, 10.11, 8.99], "O43": [7.43, 2.06, 10.84], "O44": [8.14, 2.99, 5.79], "O45": [3.64, 2.12, 0.51], "O46": [9.16, 1.87, 1.98], "O47": [3.39, 4.06, 2.4], "O48": [4.75, 1.64, 2.66], "O49": [0.55, 2.86, 2.51], "O50": [8.25, 4.25, 1.33], "O51": [5.83, 3.97, 5.58], "O52": [7.99, 6.36, 5.69], "O53": [10.79, 8.42, 0.98], "O54": [7.26, 7.77, 9.12], "O55": [0.44, 4.94, 0.38], "O56": [0.19, 9.43, 9.8], "O57": [8.95, 9.34, 10.53], "O58": [3.76, 1.79, 8.99], "O59": [10.05, -0.2, 7.14], "O60": [1.87, 9.71, 7.22], "O61": [0.37, 11.12, 2.07], "O62": [9.4, 8.78, 6.39], "O63": [0.48, 3.27, 5.21], "O64": [9.35, 4.74, 7.53], "O65": [9.61, 0.71, 10.24], "O66": [6.88, 0.03, 2.92], "O67": [7.95, 10.09, 8.19], "O68": [0.39, 8.13, 3.78], "O69": [3.7, 2.67, 6.44], "O70": [9.69, 3.85, 3.65], "O71": [7.8, 11.01, 5.81], "O72": [1.39, 1.41, 10.32], "O73": [9.86, 10.29, 3.7], "O74": [3.15, 7.07, 1.95], "O75": [4.8, 10.76, 4.0], "O76": [4.46, 9.12, 6.64], "O77": [3.15, 6.99, 7.43], "O78": [3.3, 9.18, 0.49], "O79": [0.87, 11.1, 4.72], "O80": [4.62, 6.76, 10.58], "O81": [1.92, 6.23, 9.69], "O82": [7.18, 3.17, 3.38], "O83": [6.55, 10.14, 10.45], "O84": [10.15, 7.13, 9.7], "O85": [6.02, 1.45, 4.98], "O86": [7.99, 8.73, 2.59], "O87": [1.72, 1.22, 7.45], "Si88": [7.59, 9.28, 9.56], "Si89": [6.81, 2.87, 4.91], "Si90": [11.33, 6.6, 3.91], "Si91": [7.01, 3.84, 0.29], "Si92": [8.66, 1.89, 9.73], "Si93": [5.57, 0.62, 3.62], "Si94": [11.11, 11.32, 3.56], "Si95": [3.27, 1.5, 7.45], "Si96": [4.08, 7.52, 6.23], "Si97": [11.07, 2.92, 3.87], "Si98": [1.23, 4.84, 10.01], "Si99": [3.4, 10.12, 7.42], "Si100": [6.74, 7.16, 5.1], "Si101": [6.93, 7.59, 2.2], "Si102": [10.3, 3.69, 8.31], "Si103": [2.75, 2.22, 10.19], "Si104": [4.34, 2.96, 1.75], "Si105": [8.82, 10.2, 6.83], "Si106": [4.09, 7.81, 0.89], "Si107": [10.4, 8.53, 10.46], "Si108": [8.59, 3.21, 2.57], "Si109": [4.38, 4.15, 6.32], "Cr110": [9.92, 8.51, 2.74]}}, "gap_in_hse06_ev": 5.76, "gap_in_r2scan_ev": 4.65, "levels": [{"charges": "+3/+2", "above_valence_edge_in_hse06_ev": -0.35, "below_conduction_edge_in_hse06_ev": 6.12, "above_valence_edge_in_r2scan_ev": -0.68, "notes_on_hse06": ["Here it lies below the valence edge, so charge +3 is at best metastable."]}, {"charges": "+2/+1", "above_valence_edge_in_hse06_ev": 0.96, "below_conduction_edge_in_hse06_ev": 4.8, "above_valence_edge_in_r2scan_ev": 0.54}, {"charges": "+1/0", "above_valence_edge_in_hse06_ev": 3.4, "below_conduction_edge_in_hse06_ev": 2.37, "above_valence_edge_in_r2scan_ev": 2.85}, {"charges": "0/−1", "above_valence_edge_in_hse06_ev": 5.46, "below_conduction_edge_in_hse06_ev": 0.3, "above_valence_edge_in_r2scan_ev": 4.54, "notes_on_hse06": ["Here a carrier lies mainly on the film's atoms beyond the defect's first neighbours at charge −1, in a trap that the film has anyway or that the defect made."]}], "vertical_levels": [{"from_charge": "+3", "to_charge": "+2", "above_valence_edge_in_hse06_ev": 1.42, "below_conduction_edge_in_hse06_ev": 4.35}, {"from_charge": "+2", "to_charge": "+1", "above_valence_edge_in_hse06_ev": 2.61, "below_conduction_edge_in_hse06_ev": 3.16}, {"from_charge": "+1", "to_charge": "+2", "above_valence_edge_in_hse06_ev": -0.61, "below_conduction_edge_in_hse06_ev": 6.37, "notes_on_hse06": ["Here it lies within the valence band."]}, {"from_charge": "+1", "to_charge": "0", "above_valence_edge_in_hse06_ev": 5.13, "below_conduction_edge_in_hse06_ev": 0.63}, {"from_charge": "0", "to_charge": "+1", "above_valence_edge_in_hse06_ev": 1.63, "below_conduction_edge_in_hse06_ev": 4.13}], "u_by_charge_in_hse06_ev": {"+2": 1.32, "+1": 2.43}, "states_in_hse06": [{"charge": "+3", "unpaired_electrons": 1, "carriers": "on or beside the defect", "formation_energy_in_r2scan_ev": -0.14, "correction_included_in_hse06_ev": 2.17, "bonds_of_the_added_Cr": "O at 1.61, O at 1.80, O at 1.81, O at 1.84, O at 1.86 Å", "atoms_with_most_spin": [{"atom": "Cr110", "spin": 1.1}], "other_minima": [{"uncorrected_energy_over_this_in_hse06_ev": 0.22, "unpaired_electrons": 3, "carriers": "some trapped elsewhere in the film"}], "unpaired_electrons_tried_in_either_method": [1, 3], "starts": {"HSE06": 2, "r²SCAN": 15}, "largest_force_ev_per_angstrom": 0.023, "relaxed_positions_of_atoms_that_moved_over_0.15_angstrom": {"Ca1": [9.48, 5.71, 0.26], "Ca2": [2.38, 9.82, 2.86], "Ca3": [11.15, 1.25, 0.89], "Ca4": [4.63, 10.88, 11.1], "Ca5": [0.44, -0.11, 8.89], "Ca8": [1.25, 4.45, 6.29], "Ca9": [0.95, 8.87, 5.89], "Ca10": [2.38, 8.5, 9.61], "Ca11": [6.94, 3.91, 7.96], "Mg12": [3.86, 5.97, 8.96], "Mg14": [3.2, 5.69, 3.53], "Mg15": [4.86, 8.69, 3.78], "Mg16": [9.14, 4.78, 5.59], "Mg17": [0.34, 1.26, 6.07], "Mg18": [6.47, 10.29, 6.43], "Mg20": [8.87, 1.58, 6.65], "Mg21": [1.43, 4.34, 1.71], "O22": [7.62, 6.8, 0.93], "O23": [4.0, 0.43, 7.21], "O24": [3.28, 8.33, 5.08], "O25": [5.81, 8.5, 1.74], "O26": [9.96, 6.64, 2.85], "O28": [2.16, 3.74, 10.63], "O29": [3.23, 5.29, 5.47], "O30": [4.82, 4.79, 7.7], "O31": [10.92, 5.89, 5.3], "O33": [6.73, 8.92, 4.92], "O34": [6.57, 6.8, 3.51], "O36": [10.44, 2.85, 7.03], "O38": [1.22, 5.63, 3.21], "O40": [10.51, 1.21, 4.22], "O41": [5.4, 7.04, 5.91], "O42": [3.76, 10.36, 9.25], "O44": [7.81, 3.06, 5.88], "O49": [0.38, 2.82, 2.27], "O51": [5.48, 3.89, 5.27], "O53": [10.58, 8.61, 1.11], "O55": [0.28, 5.34, 0.38], "O56": [0.28, 9.35, 9.93], "O57": [8.97, 9.4, 10.38], "O58": [3.53, 2.24, 9.01], "O59": [10.22, 0.16, 7.24], "O60": [2.08, 9.91, 7.46], "O61": [0.62, 11.05, 2.12], "O62": [10.05, 8.96, 6.6], "O63": [0.76, 2.91, 4.91], "O64": [9.15, 4.92, 7.7], "O66": [6.79, -0.13, 2.9], "O67": [8.0, 9.98, 7.91], "O68": [0.2, 8.04, 3.74], "O69": [3.34, 2.99, 6.52], "O70": [9.67, 3.67, 3.74], "O71": [8.22, 11.01, 5.69], "O72": [1.39, 1.2, 10.39], "O73": [9.95, 10.09, 3.44], "O74": [3.74, 7.33, 2.5], "O75": [4.45, 10.64, 3.51], "O76": [4.76, 9.43, 6.93], "O77": [3.41, 7.38, 7.71], "O78": [3.43, 9.24, 0.77], "O79": [0.91, 10.78, 4.71], "O80": [4.64, 6.82, 10.77], "O81": [2.06, 6.16, 9.63], "O82": [7.14, 2.98, 3.4], "O83": [6.61, 10.29, 10.23], "O85": [5.91, 1.25, 4.96], "O86": [8.31, 8.61, 2.66], "O87": [1.55, 1.38, 7.5], "Si88": [7.6, 9.35, 9.43], "Si89": [6.57, 2.77, 4.89], "Si90": [11.31, 6.42, 3.83], "Si93": [5.44, 0.46, 3.57], "Si94": [11.22, 11.16, 3.53], "Si95": [3.09, 1.75, 7.53], "Si96": [4.12, 7.94, 6.41], "Si97": [11.09, 2.73, 3.72], "Si99": [3.6, 10.41, 7.67], "Si101": [7.1, 7.58, 2.18], "Si102": [10.21, 3.84, 8.27], "Si103": [2.62, 2.2, 10.34], "Si105": [9.25, 10.32, 6.8], "Si106": [4.32, 7.93, 1.11], "Si108": [8.55, 3.06, 2.63], "Si109": [4.25, 4.33, 6.25], "Cr110": [10.11, 8.42, 2.64]}}, {"charge": "+2", "unpaired_electrons": 2, "carriers": "on or beside the defect", "lowest_of_the_charges_tried_at_fermi_levels": "below 0.96 eV", "formation_energy_in_r2scan_ev": -0.82, "correction_included_in_hse06_ev": 0.93, "bonds_of_the_added_Cr": "O at 1.75, O at 1.79, O at 1.84, O at 1.87, O at 1.98 Å", "atoms_with_most_spin": [{"atom": "Cr110", "spin": 1.93}], "unpaired_electrons_tried_in_either_method": [0, 2, 4], "starts": {"HSE06": 1, "r²SCAN": 17}, "largest_force_ev_per_angstrom": 0.043, "relaxed_positions_of_atoms_that_moved_over_0.15_angstrom": {"Ca1": [9.51, 5.9, 0.39], "Ca2": [1.51, 8.82, 1.84], "Ca3": [11.16, 1.11, 0.88], "Ca4": [4.58, 10.8, 11.01], "Ca5": [0.31, -0.11, 8.84], "Ca6": [8.02, 11.6, 0.67], "Ca7": [9.06, 7.32, 7.66], "Ca8": [1.21, 4.34, 6.27], "Ca9": [0.95, 8.84, 5.72], "Ca10": [2.26, 8.47, 9.4], "Mg12": [3.84, 5.94, 8.98], "Mg14": [3.12, 5.66, 3.52], "Mg15": [4.66, 8.88, 3.74], "Mg16": [9.18, 4.91, 5.6], "Mg17": [0.32, 1.17, 6.02], "Mg20": [8.86, 1.64, 6.64], "Mg21": [1.42, 4.25, 1.69], "O23": [4.0, 0.34, 7.14], "O24": [3.32, 8.12, 5.0], "O26": [9.85, 6.57, 3.04], "O28": [2.16, 3.68, 10.57], "O29": [3.2, 5.21, 5.46], "O30": [4.77, 4.73, 7.73], "O31": [10.98, 5.89, 5.37], "O36": [10.46, 2.91, 7.04], "O38": [1.14, 5.47, 3.22], "O40": [10.47, 1.16, 4.1], "O41": [5.45, 6.92, 6.03], "O42": [3.71, 10.31, 9.17], "O44": [7.93, 3.22, 5.84], "O49": [0.45, 2.67, 2.22], "O51": [5.55, 4.0, 5.31], "O52": [8.02, 6.56, 5.69], "O53": [10.63, 8.4, 1.15], "O55": [0.27, 5.29, 0.39], "O56": [0.27, 9.41, 10.12], "O58": [3.54, 2.13, 8.98], "O59": [10.13, 0.19, 7.12], "O60": [2.01, 9.86, 7.41], "O61": [0.53, 10.84, 2.11], "O62": [10.01, 9.0, 6.41], "O63": [0.75, 2.8, 4.88], "O64": [9.17, 5.02, 7.7], "O67": [8.32, 9.93, 8.1], "O68": [0.33, 7.93, 3.66], "O69": [3.43, 2.9, 6.46], "O70": [9.76, 3.67, 3.64], "O71": [7.99, 10.96, 5.74], "O72": [1.4, 1.12, 10.37], "O73": [9.89, 10.0, 3.54], "O74": [3.36, 7.18, 2.22], "O76": [4.66, 9.37, 6.83], "O77": [3.36, 7.31, 7.67], "O79": [0.82, 10.82, 4.79], "O81": [2.06, 6.17, 9.71], "O83": [6.6, 10.31, 10.22], "O86": [8.11, 8.64, 2.59], "O87": [1.56, 1.34, 7.46], "Si89": [6.68, 2.95, 4.87], "Si90": [11.31, 6.37, 3.86], "Si94": [11.19, 11.06, 3.55], "Si95": [3.11, 1.69, 7.48], "Si96": [4.13, 7.82, 6.37], "Si97": [11.12, 2.65, 3.66], "Si99": [3.54, 10.33, 7.6], "Si102": [10.21, 3.91, 8.27], "Si103": [2.62, 2.13, 10.31], "Si105": [9.16, 10.32, 6.74], "Si106": [4.2, 7.81, 0.99], "Si109": [4.26, 4.31, 6.25], "Cr110": [9.95, 8.34, 2.76]}}, {"charge": "+1", "unpaired_electrons": 3, "carriers": "on or beside the defect", "lowest_of_the_charges_tried_at_fermi_levels": "above 0.96 eV and below 3.40 eV", "formation_energy_in_r2scan_ev": -0.28, "correction_included_in_hse06_ev": 0.28, "bonds_of_the_added_Cr": "O at 1.90, O at 1.90, O at 1.94, O at 1.95, O at 1.97 Å", "atoms_with_most_spin": [{"atom": "Cr110", "spin": 2.78}], "unpaired_electrons_tried_in_either_method": [1, 3], "starts": {"HSE06": 1, "r²SCAN": 12}, "largest_force_ev_per_angstrom": 0.014, "relaxed_positions_of_atoms_that_moved_over_0.15_angstrom": {"Ca3": [11.18, 1.31, 0.9], "Ca5": [0.3, -0.08, 8.91], "Ca7": [9.03, 7.24, 7.69], "Ca8": [1.23, 4.52, 6.29], "Ca9": [0.72, 8.91, 5.74], "Ca10": [2.24, 8.44, 9.37], "Mg15": [4.65, 8.81, 3.69], "Mg17": [0.31, 1.21, 6.07], "Mg21": [1.49, 4.31, 1.9], "O24": [3.41, 7.82, 4.92], "O25": [5.57, 8.44, 1.77], "O29": [3.27, 5.15, 5.54], "O31": [10.97, 5.95, 5.39], "O36": [10.47, 2.75, 7.15], "O38": [1.26, 5.55, 3.36], "O40": [10.46, 1.26, 4.21], "O42": [3.72, 10.24, 9.08], "O44": [7.96, 3.11, 5.85], "O49": [0.48, 2.76, 2.36], "O51": [5.62, 3.96, 5.43], "O52": [8.04, 6.55, 5.61], "O53": [10.69, 8.32, 1.11], "O56": [0.27, 9.39, 10.08], "O59": [10.12, 0.08, 7.16], "O60": [1.96, 9.76, 7.36], "O61": [0.5, 11.0, 2.1], "O62": [9.85, 8.93, 6.35], "O63": [0.73, 2.91, 5.0], "O64": [9.17, 4.94, 7.63], "O67": [8.28, 9.9, 8.14], "O68": [0.33, 7.97, 3.71], "O69": [3.49, 2.79, 6.47], "O70": [9.73, 3.72, 3.71], "O73": [9.82, 10.19, 3.48], "O74": [3.35, 7.33, 2.23], "O76": [4.58, 9.23, 6.74], "O77": [3.34, 7.16, 7.67], "O79": [0.78, 10.86, 4.76], "O83": [6.63, 10.3, 10.28], "O86": [8.05, 8.61, 2.67], "Si90": [11.32, 6.4, 3.86], "Si94": [11.13, 11.16, 3.53], "Si96": [4.13, 7.64, 6.37], "Si97": [11.11, 2.73, 3.77], "Si99": [3.5, 10.22, 7.52], "Si102": [10.2, 3.86, 8.27], "Si105": [9.08, 10.27, 6.76], "Cr110": [9.93, 8.36, 2.85]}}, {"charge": "0", "unpaired_electrons": 4, "carriers": "on or beside the defect", "lowest_of_the_charges_tried_at_fermi_levels": "above 3.40 eV and below 5.46 eV", "formation_energy_in_r2scan_ev": 2.57, "bonds_of_the_added_Cr": "O at 1.99, O at 2.01, O at 2.02, O at 2.05, O at 2.27 Å", "atoms_with_most_spin": [{"atom": "Cr110", "spin": 3.67}], "unpaired_electrons_tried_in_either_method": [0, 2, 4], "starts": {"HSE06": 1, "r²SCAN": 14}, "largest_force_ev_per_angstrom": 0.037, "relaxed_positions_of_atoms_that_moved_over_0.15_angstrom": {"Cr110": [9.88, 8.49, 2.96]}}, {"charge": "−1", "unpaired_electrons": 3, "carriers": "some trapped elsewhere in the film", "lowest_of_the_charges_tried_at_fermi_levels": "above 5.46 eV", "formation_energy_in_r2scan_ev": 7.1, "correction_included_in_hse06_ev": 0.13, "bonds_of_the_added_Cr": "O at 2.02, O at 2.02, O at 2.03, O at 2.06, O at 2.25 Å", "shortest_new_or_shortened_unbridged_contacts_between_the_films_cations": ["Ca2–Mg15 at 3.29 Å"], "atoms_with_most_spin": [{"atom": "Cr110", "spin": 3.68}, {"atom": "Mg15", "spin": -0.43, "from_the_added_atom_angstrom": 5.7, "bonds": "O at 1.95, O at 1.99, O at 2.23, Ca at 3.29 Å"}, {"atom": "Ca2", "spin": -0.17, "from_the_added_atom_angstrom": 3.2, "bonds": "O at 2.25, O at 2.33, O at 2.34, O at 2.40, Mg at 3.29 Å"}], "other_minima": [{"uncorrected_energy_over_this_in_hse06_ev": 0.0, "unpaired_electrons": 5}, {"uncorrected_energy_over_this_in_hse06_ev": 0.68, "unpaired_electrons": 5, "carriers": "on or beside the defect"}], "unpaired_electrons_tried_in_either_method": [1, 3, 5], "starts": {"HSE06": 4, "r²SCAN": 24}, "largest_force_ev_per_angstrom": 0.033, "relaxed_positions_of_atoms_that_moved_over_0.15_angstrom": {"Ca2": [1.3, 9.11, 1.8], "Ca4": [4.42, 10.53, 10.97], "Mg15": [4.14, 9.14, 3.47], "Mg18": [5.86, 10.38, 5.95], "Mg21": [1.56, 4.57, 1.91], "O25": [5.27, 8.25, 1.78], "O28": [2.48, 3.73, 10.26], "O33": [6.83, 8.78, 5.16], "O72": [1.42, 1.26, 10.36], "O74": [3.12, 6.72, 1.83], "O75": [5.01, 10.75, 4.15], "O78": [3.11, 8.88, 0.34], "O81": [1.98, 6.13, 9.59], "O86": [7.84, 8.83, 2.55], "Si106": [3.99, 7.6, 0.83], "Cr110": [9.8, 8.51, 2.97]}}], "notes_on_the_results": {"warnings": ["HSE06 often shares a hole between two O in silica, as at five of our six sites of Al there, where spin resonance finds it on one."]}}